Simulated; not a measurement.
{"formula": "V2Cr4Al3C3", "space_group": "C2/c", "property": "orbital make-up of the electronic states", "method": {"name": "r²SCAN, with Löwdin's projections of the states", "program": "our DFT code", "known_error": "In our tests on 61 crystals, our DFT code and VASP agreed within 0.05 eV on a centre and 1 point on a share nine times in ten, but another choice of orbitals often changes a share by 10 to 60% of itself, and typically moves a centre by 0.1 eV, or by 0.3 for an early metal's d and 0.7 for a metal's p."}, "notes": ["Our DFT code projects the states on free atoms' orbitals, made orthogonal by Löwdin's method, and our own script averages over energy, so counts and shares are approximate.", "A shell's centre is the mean energy of the middle 80% of its filled states, over all its element's atoms, and its marks are the means around their 10% and 90% points. Its count includes its share of the bonds, so a formally empty shell has one too.", "Energies are from the Fermi level, and states are counted down to −17 eV. A shell may have gaps between its marks, so its centre is a mean and needn't be a level. Weight in a distant band can pull a mark far out, and the centre too.", "Densities of states are of both spins, and are converged to about 5%, except beside narrow peaks and in dips. Those at the Fermi level are averaged over about 0.1 eV, so beside a steep edge they take in its tail.", "The rest of the states lies in shells that aren't named, such as most elements' outer s, or in no orbital, as between the atoms. Most metals' empty p shells aren't projected on, so their neighbours' counts and shares take in part of that weight.", "The remaining notes are on the crystal's structure and ground state.", "r²SCAN puts the magnetic metals Cr, Fe and Co too low in energy beside many of their compounds, so one that has been made can seem unstable, most of all where that element is among its competing phases.", "r²SCAN can give a metal moments that are too large, or that the real one lacks, and can choose the wrong order."], "values": {"filled_shells": {"V 3d": {"electrons_per_atom": 3.9, "centre_eV": -2.76, "lower_mark_eV": -6.6, "upper_mark_eV": -0.5}, "Cr 3d": {"electrons_per_atom": 5.1, "centre_eV": -2.65, "lower_mark_eV": -6.4, "upper_mark_eV": -0.6}, "Al 3p": {"electrons_per_atom": 2.3, "centre_eV": -3.71, "lower_mark_eV": -7.7, "upper_mark_eV": -1.5}, "C 2p": {"electrons_per_atom": 3.2, "centre_eV": -4.94, "lower_mark_eV": -6.6, "upper_mark_eV": -3.2}}, "states_at_the_fermi_level_per_eV_per_atom": 0.6, "mean_states_per_eV_per_atom_in_ranges_from_the_fermi_level": {"−1.5 to 0 eV": 0.54, "−0.3 to 0 eV": 0.41, "0 to 0.3 eV": 0.65, "0 to 1.5 eV": 0.79}, "shares_at_the_fermi_level_percent": {"Cr 3d": 54, "V 3d": 37, "Al 3p": 4, "C 2p": 2, "the rest": 3}, "states_at_the_fermi_level_per_eV_per_atom_of_its_element": {"V 3d": 1.34, "Cr 3d": 0.96, "Al 3p": 0.094, "C 2p": 0.059}}, "structure": {"cell": {"a": 8.604, "b": 4.966, "c": 13.208, "beta": 102.61}, "sites": [["V", "8f", 0.0547, 0.0841, 0.9134], ["Cr", "8f", 0.1114, 0.4174, 0.0845], ["Cr", "8f", 0.2215, 0.4162, 0.4156], ["Al", "4e", 0, 0.5706, 0.25], ["Al", "8f", 0.1726, 0.0891, 0.2499], ["C", "4c", 0.25, 0.25, 0], ["C", "8f", 0.0837, 0.2511, 0.4999]], "relaxed_in": "r²SCAN", "starting_structure": "a calculated one from the Open Quantum Materials Database"}, "ground_state": {"method": "r²SCAN", "program": "our DFT code", "energy_above_hull_meV_per_atom": 51, "magnetic_order": "antiferromagnetic"}, "notes_on_the_results": {"notes": ["Within 1.5 eV of the Fermi level the density of states, per eV and atom and averaged over about 0.1 eV, is highest (1.13) at +1.10 eV. Within 1.5 eV of the Fermi level it is lowest (0.34) at −0.25 eV."]}, "run_times": {"this_property": ["Our DFT code, r²SCAN single point with density of states (24 atoms, 8×8×8 k-mesh, 15×15×15 k-mesh for the density of states, spin-polarised): 17 min on 16 vCPUs (AMD EPYC)."]}}